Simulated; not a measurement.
{"formula": "BaCuAgAs2", "space_group": "I-4m2", "property": "electric field gradients and quadrupole couplings", "method": {"name": "r²SCAN", "program": "dft", "known_error": "In our tests on 74 crystals, 83 quadrupole couplings of various elements lay typically 10% from the measured ones, and within 25% four times in five, though small ones can be far off."}, "notes": ["The gradients are for atoms at rest. Vzz is the tensor's principal value of largest size. A coupling is the size of eQVzz/h, for the isotope's tabulated quadrupole moment Q (Stone, IAEA, INDC(NDS)-0833, 2021)."], "caution": "Some of these results are doubtful; see the notes after them.", "structure": {"cell": {"a": 4.482, "c": 10.948}, "sites": [["Ba", "2a", 0, 0, 0], ["Cu", "2c", 0, 0.5, 0.25], ["Ag", "2d", 0, 0.5, 0.75], ["As", "4e", 0, 0, 0.3762]], "relaxed_in": "r²SCAN", "starting_structure": "a calculated one from the Alexandria database"}, "values": {"sites": {"Ba": {"Vzz_1e21_V_per_m2": 0.8, "asymmetry": 0.0, "isotope": "137Ba", "quadrupole_coupling_size_MHz": 4.57, "highest_NQR_line_MHz": 2.29}, "Cu": {"Vzz_1e21_V_per_m2": 0.18, "asymmetry": 0.0, "Vzz_axis": "along c", "isotope": "63Cu", "quadrupole_coupling_size_MHz": 0.977, "highest_NQR_line_MHz": 0.489}, "Ag": {"Vzz_1e21_V_per_m2": 0.3, "asymmetry": 0.0}, "As": {"Vzz_1e21_V_per_m2": 22.2, "asymmetry": 0.06, "isotope": "75As", "quadrupole_coupling_size_MHz": 167, "highest_NQR_line_MHz": 83.6}}}, "ground_state": {"method": "r²SCAN", "program": "dft", "energy_above_hull_meV_per_atom": 69, "magnetic_order": "none"}, "notes_on_the_results": {"notes": ["By Löwdin's projections, Cu's d orbitals hold 9.78 electrons, and dxy + dx²−y² − (dxz + dyz)/2 − dz² is 0.00, with z along the axis of Vzz. These counts move charge from anions to cations, so they compare only between sites with like neighbours, and to about 0.03 electron. A positive imbalance makes Vzz more positive, but uneven p orbitals, which aren't counted, often outweigh it.", "At Ba, Ag and As, a coarser mesh of k-points may change the gradient by up to a quarter, or by 0.04 × 10²¹ V/m² where it is small."]}, "run_times": {"this_property": ["r²SCAN single point with electric field gradients, 2 runs (5 atoms): 24 s (1,600 k-points) and 55 s (3,888 k-points) on 4 vCPUs (AMD EPYC).", "r²SCAN single point (5 atoms, 864 k-points): 30 s on 4 vCPUs (AMD EPYC).", "Together these used 7.3 vCPU-minutes."]}}